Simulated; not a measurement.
{"formula": "V3CrB4", "space_group": "Pmm2", "property": "optical response and colour of a metal", "method": {"name": "r²SCAN", "program": "dft", "known_error": "In our tests on 21 metals, its reflectance near 633 nm missed the measured one by 4 percentage points in the median, but by 19 to 28 in copper, TiN and AuAl₂, and in an earlier test by 38 in VN."}, "notes": ["The spectrum is that of independent particles, without local fields or spin–orbit coupling. The free electrons' damping isn't calculated, but taken as 0.1 eV. The transitions between bands are smeared by 0.1 eV, and their lifetimes, which would smooth peaks and dips, are left out.", "A reflectance is a flat surface's at normal incidence, and the colour is that of its mirror reflection in daylight. They and ε are means over polarisations. The film is free-standing and has that mean ε, and the sunlight is AM1.5G. The sphere is far smaller than the wavelength, and a value for a range is a mean over photon energy.", "The lowest plasmon is taken as the first energy at which ε₁ rises through zero with an ε₂ under 2, or under 5 if that zero is sharp. The strongest peak of energy loss can lie far higher. Over 8 eV ε₁ often grazes zero, so the plasmon can be many eV wide, and another zero could have counted. Its energy hasn't been tested against measurement.", "The remaining notes are on the crystal's structure and ground state.", "r²SCAN puts the magnetic metals Cr, Fe and Co too low in energy beside many of their compounds, so one that has been made can seem unstable, most of all where that element is among its competing phases."], "values": {"unscreened_plasma_energy_of_free_electrons_eV": 4.2, "least_unscreened_plasma_energy_over_polarisations_eV": 3.52, "polarisation_of_plasmon_and_onset": "along c", "lowest_plasmon_eV": 12.14, "interband_onset_eV": null, "reflectance_percent": {"450 nm": 47, "550 nm": 50, "633 nm": 57, "650 nm": 58}, "permittivity_at_633_nm": {"ε1": -2.1, "ε2": 22}, "interband_ε2": {"0.5 eV": 52, "0.75 eV": 39, "1 eV": 38, "1.25 eV": 36, "1.5 eV": 31, "2 eV": 21, "3 eV": 16, "5 eV": 11}, "plasmonic_quality_−ε1/ε2_at_633_nm": 0.1, "colour_CIELAB": {"L*": 77, "a*": 4, "b*": 5, "C*": 6}, "sunlight_absorbed_by_an_opaque_piece_percent": 42, "daylight_through_a_10_nm_film_percent": 25, "width_of_hyperbolic_range_eV": 0.0, "absorption_of_a_small_sphere_in_water_um2_per_um3": {"400 to 700 nm": 13, "700 to 1350 nm": 4.3}, "mean_interband_ε2_from_800_to_2500_nm": 38}, "structure": {"cell": {"a": 2.944, "b": 3.004, "c": 7.933}, "sites": [["V", "1a", 0, 0, 0], ["V", "1b", 0, 0.5, 0.4959], ["V", "1c", 0.5, 0, 0.7035], ["Cr", "1d", 0.5, 0.5, 0.2025], ["B", "1a", 0, 0, 0.2852], ["B", "1b", 0, 0.5, 0.7884], ["B", "1c", 0.5, 0, 0.4109], ["B", "1d", 0.5, 0.5, 0.9154]], "relaxed_in": "r²SCAN", "starting_structure": "a guess, made by putting other elements into another crystal's structure, and relaxing or resizing it with learned potentials"}, "ground_state": {"method": "r²SCAN", "program": "dft", "energy_above_hull_meV_per_atom": 1, "magnetic_order": "none"}, "notes_on_the_results": {"notes": ["The free electrons' plasma energy is 4.20 eV (3.9 along a, 3.5 along b and 5.0 along c). The plasmon is given for light polarised along c, where the crystal conducts best. That polarisation's ε₁ first rises through zero at 1.19 eV, but with an ε₂ of 31 that is too damped to count as a plasmon. The lowest zero that is sharp, or has little loss, is the plasmon at 12.14 eV.", "For light polarised along c, the ε₂ of the transitions between bands is already over 1 at 0.3 eV, the lowest energy that is looked at, so no onset is given. A clear window, in which it stays under 1 just above the plasmon, is looked for only where the plasmon lies under 5 eV.", "The absorption of a small sphere of it in water has no strong, clear peak between 0.5 and 5 eV, but rises to 52 μm² per μm³ by 5 eV. The sphere's plasmon needs ε₁ near −3.5 and a small ε₂.", "From 0.69 eV to 1.64 eV, ε₁ is negative for one polarisation and positive for another, and that is the widest of several such stretches. But to count as hyperbolic it has to be larger in size than ε₂ in both, and no such range is 0.05 eV wide. Within that stretch it comes nearest at 0.90 eV, where ε is −3.0 + 46i along a, 12 + 40i along b and −11 + 35i along c."]}, "run_times": {"this_property": ["r²SCAN single point with independent-particle optics (8 atoms, 800 k-points, 400-point k-mesh for the optics, 81 bands, k·p interpolation between the k-points): 61 s on 4 vCPUs (AMD EPYC)."]}}